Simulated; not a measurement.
{"formula": "LaAlGe", "space_group": "I4_1md", "property": "surface energy and work function", "of": {"face": "(1 1 2)", "terminations": ["Al, with La at 0.47 Å beneath it as cut", "Ge, with La at 0.48 Å beneath it as cut"]}, "method": {"name": "r²SCAN on a slab", "program": "dft", "known_error": "In our r²SCAN tests, work functions were 0.2 eV too low on average and up to 0.7 (37 faces of 16 crystals), and five elements' mean surface energies within 21% of measurement; compounds' are untested."}, "notes": ["The surface stress is rough: in our test on one face of a metal, it went from 0.8 to 1.9 N/m with the mesh and the thickness.", "The cut breaks 12.1 La–Al (3.29 to 3.33 Å), 12.1 La–Ge (3.29 to 3.33 Å) and 4.0 Al–Ge (2.51 Å) bonds per nm², for the two new faces together.", "The slab's two sides differ, so its energy and stress are their means, and any pair of numbers is in the order of the terminations.", "The slab is bare and stoichiometric. A learned potential (PET-OMat) chose its cut and starting positions, from which r²SCAN relaxed it, with its middle held. A reconstruction may have been missed, and no other thickness was tried."], "values": {"mean_surface_energy_J_per_m2": 0.93, "work_function_eV": [3.76, 3.76], "mean_tensile_surface_stress_averaged_over_directions_N_per_m": 1.0, "outer_atoms_move_out_from_slab_middle_A": [{"Al": -0.01}, {"Ge": -0.06}]}, "structure": {"cell": {"a": 4.377, "c": 14.759}, "sites": [["La", "4a", 0, 0, 0], ["Al", "4a", 0, 0, 0.4167], ["Ge", "4a", 0, 0, 0.5837]], "relaxed_in": "r²SCAN", "starting_structure": "a measured one from the Crystallography Open Database", "slab": {"atoms": 30, "thickness_A": 14.3, "surface_cell": {"a": 6.19, "b": 8.0, "gamma": 90.0}}}, "ground_state": {"method": "r²SCAN", "program": "dft", "energy_above_hull_meV_per_atom": 0, "magnetic_order": "none"}, "run_times": {"this_property": ["The learned potential PET-OMat, first guess at the structure, which DFT may not use (6 atoms): 10 s on 4 vCPUs (AMD EPYC).", "The learned potential PET-OMat, screening and relaxations of candidate slabs, 3 runs (at most 112 atoms): from 26 s (1 face) to 2.0 min (12 faces) on 16 vCPUs, summing to 3.0 min.", "r²SCAN relaxation in a fixed cell, 4 runs (cell with vacuum): from 26 s (12 atoms, 81 k-points, 4 steps) to 88 s (24 atoms, 45 k-points, 5 steps) on 16 vCPUs (AMD EPYC), summing to 4.1 min.", "r²SCAN single point, 5 runs: from 24 s (12 atoms, 169 k-points, cell with vacuum) to 2.7 min (24 atoms, 91 k-points, cell with vacuum) on 16 vCPUs (AMD EPYC), summing to 6.1 min.", "r²SCAN single point, 3 runs (6 atoms): from 94 s (1,521 k-points) to 2.8 min (1,456 k-points) on 4 vCPUs (AMD EPYC), summing to 7.1 min.", "Together these used 4.0 vCPU-hours.", "These runs were for 4 cuts of its faces together."]}}